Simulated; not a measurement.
{"formula": "La6ZnIn2", "space_group": "P-62m", "property": "orbital make-up of the electronic states", "method": {"name": "r²SCAN, with Löwdin's projections of the states", "program": "our DFT code", "known_error": "In our tests on 61 crystals, our DFT code and VASP agreed within 0.05 eV on a centre and 1 point on a share nine times in ten, but another choice of orbitals often changes a share by 10 to 60% of itself, and typically moves a centre by 0.1 eV, or by 0.3 for an early metal's d and 0.7 for a metal's p."}, "notes": ["Our DFT code projects the states on free atoms' orbitals, made orthogonal by Löwdin's method, and our own script averages over energy, so counts and shares are approximate."], "caution": "The crystal's structure or ground state is in some doubt; see the notes after the results.", "structure": {"cell": {"a": 9.274, "c": 3.93}, "sites": [["La", "3f", 0.399, 0, 0], ["La", "3g", 0.7378, 0, 0.5], ["Zn", "1a", 0, 0, 0], ["In", "2d", "1/3", "2/3", 0.5]], "relaxed_in": "r²SCAN", "starting_structure": "a calculated one from the Alexandria database"}, "values": {"filled_shells": null, "shares_at_the_fermi_level_percent": null}, "ground_state": {"method": "r²SCAN", "program": "our DFT code", "energy_above_hull_meV_per_atom": 42, "magnetic_order": "ferrimagnetic", "kind_of_order_is_decided_in_this_method": false}, "notes_on_the_results": {"notes": ["A run for this analysis departs from the ground state's: a moment differs by 0.16 μB. So one of the two isn't converged, or they are in different states. For that reason its figures, which follow, don't count as the crystal's values. Filled states per atom, of the shells that this analysis covers, with their centre, and in brackets their mean energies around the 10% and the 90% mark: La 5d, 2.3 electrons at −1.07 eV (−3.64 to −0.19); La 4f, 0.1 electrons at −0.68 eV (−2.63 to −0.10); Zn 3d, 9.9 electrons at −7.13 eV (−7.18 to −7.09); In 5s, 1.2 electrons at −5.21 eV (−5.83 to −3.68); In 5p, 2.0 electrons at −1.26 eV (−2.32 to −0.31). Energies are from the Fermi level, and states are counted down to −12 eV, or −17 for La 5d, Zn 3d, In 5s and In 5p. A shell may have gaps between its marks, and a little weight in a distant band can pull either one far out. The d shell of La is wide enough to take in part of its neighbours' states, so its count can be too high. The f shell of La is empty in the free atom, so what is counted in it is mixed in from other states, and depends much on the projection.", "A run for this analysis departs from the ground state's: a moment differs by 0.16 μB. So one of the two isn't converged, or they are in different states. For that reason its figures, which follow, don't count as the crystal's values. States at the Fermi level, per eV and per atom of each element: La 5d 0.957, La 4f 0.100, Zn 3d 0.009, In 5s 0.044 and In 5p 0.420. So the states there are 70% La 5d, 7% La 4f, 1% In 5s, 10% In 5p and 11% in other orbitals. The d shell of La is wide enough to take in part of its neighbours' states, so its share can be too high. The f shell of La is empty in the free atom, so its share depends much on the projection. All the states, of both spins, per eV and atom: 0.907 at the Fermi level. Below it they average 1.223 over 0.3 eV and 1.073 over 1.5 eV, and above it 1.262 and 1.393. Within 1.5 eV of the Fermi level, and averaged over about 0.1 eV, that density is highest (2.15) at +1.25 eV. It is lowest (0.70) at −1.45 eV.", "The remaining notes are on the crystal's structure and ground state.", "Started from a learned potential's guess instead, DFT relaxes the crystal into another form, with space group P-62m and 33.12 Å³ per atom, which is 11 meV per atom lower, and which the energy above the hull doesn't count.", "The magnetic order is undecided, since the lowest states are too close to rank with confidence. DFT often gives a metal weak moments that the real one lacks, so this one's may not be real."]}, "run_times": {"this_property": ["Our DFT code, r²SCAN single point with density of states, 4 runs (9 atoms, 1,088-point k-mesh for the density of states, spin-polarised): from 4.2 min (225 k-points) to 8.8 min (686 k-points) on 16 vCPUs (AMD EPYC), summing to 24 min."]}}